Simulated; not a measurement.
{"material": "NbSn₂ on Ge(001)", "family": "metallic compounds on silicon and germanium", "design": {"semiconductor": "Ge", "face": "(001)", "contact": "NbSn2"}, "name": "NbSn₂ on Ge(001)", "semiconductor": "Ge", "semiconductor_face": "(001)", "contact": "NbSn2", "contact_structure": "relaxed from COD 1528219", "contact_space_group": "Fddd", "spin": "none, so any magnetic order is left out", "terminating_element": null, "segregated_element": null, "method": "Periodic cells of alternating semiconductor and contact, each with two interfaces and its own orientation of the contact, which takes the strain. The learned potential PET-MAD chose each cell's endings and arrangement. Our DFT code then relaxed all but the semiconductor's middle in r²SCAN (PAW, 480 eV). A barrier joins r²SCAN's Fermi level to the bulk's HSE06 band edges through the electrostatic potential in that middle, with spin–orbit coupling in the valence edge. It and the interface energy are means of the cell's two interfaces. The interface energy is against the bulk semiconductor and the strained contact, whose strain energy is the learned potential's, at the chemical potentials given, which are in the middle of any range that is left free, and against the pure element for any added atoms. That with no reservoir has each cell at the potentials that favour it least, of those that the two crystals allow. A relaxation has settled once its forces are under 0.12 eV/Å and the next step promises under 0.03 eV, or once they are under 0.35 eV/Å and two steps have gained under 0.03 eV.", "check_against_measurements": {"summary": "This method failed its comparison with measurements on such contacts. Against published barriers of 12 compound contacts on Si and Ge, half of them sputtered nitrides and most with one reading, it was 0.30 eV off (root mean square). The difference between two contacts was 0.36 eV off, which is worse than the 0.26 eV of predicting none, and had the right sign in only 7 of 18 pairs that differ by 0.2 eV or more. Three of the nitrides, including the worst miss, had an amorphous layer at the interface, which the calculation lacks, but it fails without them too. SiGe and interface energies are unchecked. So these values are this method's, and aren't known to be a real contact's.", "properties": {}}, "known_limit": "In the comparison with measurements, six of the seven contacts on Ge whose electron barriers were calculated under 0.35 eV measure 0.49 to 0.60 eV. So a low calculated electron barrier on Ge, or a high one for holes, is probably not a real contact's.", "notes": ["every interface is clean and at 0 K; the search lets the outer 3 to 4 Å of each crystal mix, which for a reactive metal can take up most or all of the contact, as that may be only 11 Å thick", "the search is short and can miss the lowest arrangement, and the barriers have no image lowering or band bending", "the k-mesh is shifted to leave out the zone's centre, so states at a band's very edge aren't sampled; a negative barrier means that the Fermi level lies in the band, and its size is rough", "VASP supplied the band edges' small steps from the k-mesh to the true extrema, and the spin–orbit shift"], "caution": "Some of these results are doubtful; see the notes after them.", "electron_barrier_eV": 0.71, "hole_barrier_eV": -0.06, "hse06_band_gap_eV": 0.65, "interface_energy_J_per_m2": 0.88, "interface_energy_with_no_reservoir_J_per_m2": 0.95, "values_are": "means over the cells", "cells_without_a_result": 0, "barrier_standard_error_eV": 0.08, "barrier_standard_error_is": "from the 0.14 eV by which such a contact's cells usually scatter", "chemical_potentials_against_the_elements_eV": {"Ge": 0.0, "Nb": -0.3, "Sn": -0.15}, "cells": [{"contact_face": "(011)", "contact_strains_percent": [5.1, -0.4], "area_angstrom2": 64.4, "formula": "Ge72Nb10Sn24", "electron_barrier_eV": 0.7, "hole_barrier_eV": -0.05, "interface_energy_J_per_m2": 0.86, "k_mesh": [6, 2, 1], "largest_force_eV_per_angstrom": 0.054, "relaxation_settled": true, "thickest_mixed_layer_angstrom": 0.0, "contact_atoms": 34, "contact_atoms_over_3.6_angstrom_from_the_semiconductors": 24, "structure_from_the_learned_potential": {"lattice_angstrom": [[4.013, 4.013, 0.0], [-8.027, 8.027, 0.0], [0.377, -2.278, 38.832]], "species": ["Sn", "Sn", "Nb", "Nb", "Sn", "Sn", "Sn", "Sn", "Nb", "Sn", "Sn", "Ge", "Ge", "Ge", "Ge", "Ge", "Ge", "Ge", "Ge", "Ge", "Ge", "Ge", "Ge", "Ge", "Ge", "Ge", "Ge", "Ge", "Ge", "Ge", "Ge", "Ge", "Ge", "Ge", "Ge", "Ge", "Ge", "Ge", "Ge", "Ge", "Ge", "Ge", "Ge", "Ge", "Ge", "Ge", "Ge", "Ge", "Ge", "Ge", "Ge", "Ge", "Ge", "Ge", "Ge", "Ge", "Ge", "Ge", "Ge", "Ge", "Ge", "Ge", "Ge", "Ge", "Ge", "Ge", "Ge", "Ge", "Ge", "Ge", "Ge", "Ge", "Ge", "Ge", "Ge", "Ge", "Ge", "Ge", "Ge", "Ge", "Ge", "Ge", "Ge", "Sn", "Sn", "Nb", "Sn", "Sn", "Sn", "Sn", "Nb", "Nb", "Sn", "Sn", "Sn", "Sn", "Nb", "Nb", "Sn", "Sn", "Sn", "Sn", "Nb", "Nb", "Sn", "Sn"], "cartesian_positions_angstrom": [[-3.812, 10.782, -17.262], [-3.522, 4.102, -17.005], [-6.446, 9.464, -16.898], [-1.627, 6.294, -16.742], [0.728, 4.385, -16.705], [-4.336, 7.321, -16.439], [-0.888, 1.717, -15.426], [-2.041, 8.677, -14.728], [-6.59, 7.775, -14.743], [-1.743, 4.442, -14.461], [2.476, 2.706, -14.429], [-4.369, 8.068, -13.046], [0.014, 8.092, -12.983], [0.388, 3.933, -12.854], [-7.722, 8.025, -12.502], [-4.019, 6.073, -11.529], [0.099, 6.052, -11.529], [-4.072, 9.916, -11.323], [-0.021, 2.082, -11.264], [-1.977, 6.042, -10.103], [-1.975, 9.989, -10.001], [1.968, 6.08, -9.918], [1.992, 2.003, -9.859], [-1.973, 7.994, -8.576], [-2.005, 4.094, -8.557], [-6.03, 7.974, -8.523], [2.007, 4.05, -8.501], [-3.993, 8.007, -7.137], [0.009, 8.045, -7.119], [-0.01, 4.038, -7.102], [4.016, 4.009, -7.085], [0.001, 2.018, -5.681], [0.004, 6.041, -5.681], [-4.013, 6.026, -5.682], [-4.014, 10.013, -5.687], [-2.007, 10.033, -4.257], [2.007, 2.007, -4.257], [2.007, 6.02, -4.257], [-2.007, 6.02, -4.257], [-6.02, 8.027, -2.838], [2.007, 4.013, -2.838], [-2.007, 4.013, -2.838], [-2.007, 8.027, -2.838], [0.0, 8.027, -1.419], [-4.013, 8.027, -1.419], [4.013, 4.013, -1.419], [0.0, 4.013, -1.419], [-4.013, 6.02, 0.0], [-4.013, 10.033, 0.0], [0.0, 2.007, 0.0], [0.0, 6.02, 0.0], [2.007, 6.02, 1.419], [-2.007, 6.02, 1.419], [-2.007, 10.033, 1.419], [2.007, 2.007, 1.419], [-2.007, 4.013, 2.838], [-2.007, 8.027, 2.838], [-6.02, 8.027, 2.838], [2.007, 4.013, 2.838], [4.013, 4.013, 4.257], [0.0, 4.013, 4.257], [0.0, 8.027, 4.257], [-4.013, 8.027, 4.257], [-0.003, 2.009, 5.67], [-0.021, 6.031, 5.699], [-4.021, 6.014, 5.688], [-4.002, 10.024, 5.681], [-6.017, 10.0, 7.082], [-2.003, 2.059, 7.096], [-2.005, 9.959, 7.131], [-2.039, 6.057, 7.144], [2.025, 4.021, 8.437], [-5.981, 7.968, 8.498], [-2.042, 4.062, 8.569], [-2.034, 8.007, 8.675], [-3.992, 11.971, 9.846], [0.054, 4.14, 9.89], [-4.109, 7.988, 10.105], [0.004, 7.976, 10.103], [-0.322, 2.024, 11.07], [-4.398, 10.109, 11.423], [-4.033, 5.949, 11.568], [0.354, 5.977, 11.62], [1.543, 3.297, 12.997], [-2.282, 9.602, 13.046], [-1.444, 2.247, 13.318], [-1.972, 5.355, 13.298], [-7.151, 8.308, 14.008], [0.317, 6.714, 15.017], [-4.75, 9.639, 15.283], [-2.393, 7.741, 15.321], [2.417, 4.569, 15.473], [-4.515, 5.926, 15.589], [-0.211, 3.251, 15.846], [-2.069, 5.211, 17.248], [-7.429, 8.561, 17.282], [-0.72, 7.822, 17.577], [2.213, 2.892, 17.729], [1.369, 5.682, 18.06], [-3.551, 8.608, 17.933], [-0.09, 3.136, 19.48], [-5.007, 6.067, 19.353], [-2.926, 3.93, 19.826], [-5.854, 8.865, 19.682], [3.782, 3.201, 20.124], [-1.579, 6.546, 20.161]]}, "structure_relaxed_in_r2scan": {"lattice_angstrom": [[4.013, 4.013, 0.0], [-8.027, 8.027, 0.0], [0.312, -2.244, 38.71]], "species": ["Sn", "Sn", "Nb", "Nb", "Sn", "Sn", "Sn", "Sn", "Nb", "Sn", "Sn", "Ge", "Ge", "Ge", "Ge", "Ge", "Ge", "Ge", "Ge", "Ge", "Ge", "Ge", "Ge", "Ge", "Ge", "Ge", "Ge", "Ge", "Ge", "Ge", "Ge", "Ge", "Ge", "Ge", "Ge", "Ge", "Ge", "Ge", "Ge", "Ge", "Ge", "Ge", "Ge", "Ge", "Ge", "Ge", "Ge", "Ge", "Ge", "Ge", "Ge", "Ge", "Ge", "Ge", "Ge", "Ge", "Ge", "Ge", "Ge", "Ge", "Ge", "Ge", "Ge", "Ge", "Ge", "Ge", "Ge", "Ge", "Ge", "Ge", "Ge", "Ge", "Ge", "Ge", "Ge", "Ge", "Ge", "Ge", "Ge", "Ge", "Ge", "Ge", "Ge", "Sn", "Sn", "Nb", "Sn", "Sn", "Sn", "Sn", "Nb", "Nb", "Sn", "Sn", "Sn", "Sn", "Nb", "Nb", "Sn", "Sn", "Sn", "Sn", "Nb", "Nb", "Sn", "Sn"], "cartesian_positions_angstrom": [[-3.802, 10.779, -17.246], [-3.454, 4.055, -17.049], [-6.417, 9.468, -16.829], [-1.548, 6.327, -16.715], [0.772, 4.36, -16.68], [-4.303, 7.282, -16.372], [-0.872, 1.734, -15.423], [-2.003, 8.678, -14.726], [-6.602, 7.704, -14.727], [-1.773, 4.427, -14.451], [2.382, 2.864, -14.418], [-4.441, 8.066, -13.006], [0.008, 8.072, -12.949], [0.338, 3.957, -12.807], [-7.744, 8.02, -12.484], [-4.029, 6.062, -11.498], [0.079, 6.056, -11.476], [-4.059, 9.906, -11.305], [-0.036, 2.083, -11.256], [-1.994, 6.033, -10.069], [-1.975, 9.987, -9.967], [1.962, 6.071, -9.894], [1.993, 1.997, -9.858], [-1.973, 7.987, -8.551], [-2.016, 4.082, -8.536], [-6.037, 7.98, -8.512], [1.997, 4.042, -8.493], [-3.999, 8.008, -7.127], [0.005, 8.038, -7.099], [-0.016, 4.032, -7.096], [4.009, 4.006, -7.082], [-0.002, 2.014, -5.679], [0.004, 6.032, -5.675], [-4.015, 6.024, -5.677], [-4.016, 10.014, -5.684], [-2.007, 10.033, -4.257], [2.007, 2.007, -4.257], [2.007, 6.02, -4.257], [-2.007, 6.02, -4.257], [-6.02, 8.027, -2.838], [2.007, 4.013, -2.838], [-2.007, 4.013, -2.838], [-2.007, 8.027, -2.838], [0.0, 8.027, -1.419], [-4.013, 8.027, -1.419], [4.013, 4.013, -1.419], [0.0, 4.013, -1.419], [-4.013, 6.02, 0.0], [-4.013, 10.033, 0.0], [0.0, 2.007, 0.0], [0.0, 6.02, 0.0], [2.007, 6.02, 1.419], [-2.007, 6.02, 1.419], [-2.007, 10.033, 1.419], [2.007, 2.007, 1.419], [-2.007, 4.013, 2.838], [-2.007, 8.027, 2.838], [-6.02, 8.027, 2.838], [2.007, 4.013, 2.838], [4.013, 4.013, 4.257], [0.0, 4.013, 4.257], [0.0, 8.027, 4.257], [-4.013, 8.027, 4.257], [0.004, 2.01, 5.668], [-0.014, 6.031, 5.696], [-4.017, 6.014, 5.677], [-3.994, 10.024, 5.677], [-6.007, 10.002, 7.074], [-1.995, 2.05, 7.089], [-1.995, 9.966, 7.115], [-2.037, 6.058, 7.126], [2.023, 4.021, 8.438], [-5.972, 7.974, 8.476], [-2.037, 4.058, 8.542], [-2.015, 8.011, 8.646], [-3.976, 11.963, 9.838], [0.046, 4.139, 9.881], [-4.087, 7.987, 10.057], [0.019, 7.981, 10.076], [-0.285, 2.016, 11.062], [-4.346, 10.085, 11.389], [-4.015, 5.968, 11.531], [0.437, 5.976, 11.582], [1.634, 3.143, 13.001], [-2.234, 9.608, 13.034], [-1.419, 2.313, 13.312], [-2.004, 5.354, 13.308], [-7.147, 8.284, 14.008], [0.298, 6.749, 14.958], [-4.776, 9.67, 15.264], [-2.454, 7.705, 15.301], [2.412, 4.561, 15.415], [-4.561, 5.961, 15.635], [-0.203, 3.249, 15.831], [-2.048, 5.163, 17.189], [-7.4, 8.515, 17.194], [-0.761, 7.827, 17.508], [2.155, 2.916, 17.718], [1.316, 5.687, 18.044], [-3.538, 8.614, 17.911], [-0.149, 3.173, 19.387], [-5.002, 6.098, 19.255], [-2.927, 3.957, 19.788], [-5.842, 8.872, 19.579], [3.711, 3.273, 20.102], [-1.641, 6.624, 20.109]]}}, {"contact_face": "(001)", "contact_strains_percent": [-0.5, -4.2], "area_angstrom2": 80.5, "formula": "Ge73Nb18Sn44", "electron_barrier_eV": 0.73, "hole_barrier_eV": -0.08, "interface_energy_J_per_m2": 0.86, "k_mesh": [6, 2, 1], "largest_force_eV_per_angstrom": 0.084, "relaxation_settled": true, "thickest_mixed_layer_angstrom": 0.0, "contact_atoms": 62, "contact_atoms_over_3.6_angstrom_from_the_semiconductors": 50, "structure_from_the_learned_potential": {"lattice_angstrom": [[4.013, 4.013, 0.0], [-12.04, 8.027, 0.0], [3.367, 0.846, 38.881]], "species": ["Nb", "Nb", "Nb", "Nb", "Nb", "Nb", "Sn", "Sn", "Sn", "Sn", "Sn", "Sn", "Sn", "Sn", "Sn", "Ge", "Ge", "Ge", "Ge", "Ge", "Ge", "Ge", "Ge", "Ge", "Ge", "Ge", "Ge", "Ge", "Ge", "Ge", "Ge", "Ge", "Ge", "Ge", "Ge", "Ge", "Ge", "Ge", "Ge", "Ge", "Ge", "Ge", "Ge", "Ge", "Ge", "Ge", "Ge", "Ge", "Ge", "Ge", "Ge", "Ge", "Ge", "Ge", "Ge", "Ge", "Ge", "Ge", "Ge", "Ge", "Ge", "Ge", "Ge", "Ge", "Ge", "Ge", "Ge", "Ge", "Ge", "Ge", "Ge", "Ge", "Ge", "Ge", "Ge", "Ge", "Ge", "Ge", "Ge", "Ge", "Ge", "Ge", "Ge", "Ge", "Ge", "Ge", "Ge", "Ge", "Sn", "Sn", "Sn", "Sn", "Sn", "Sn", "Sn", "Sn", "Sn", "Sn", "Sn", "Nb", "Nb", "Nb", "Nb", "Nb", "Nb", "Sn", "Sn", "Sn", "Sn", "Sn", "Sn", "Sn", "Sn", "Sn", "Sn", "Sn", "Sn", "Nb", "Nb", "Nb", "Nb", "Nb", "Nb", "Sn", "Sn", "Sn", "Sn", "Sn", "Sn", "Sn", "Sn", "Sn", "Sn", "Sn", "Sn"], "cartesian_positions_angstrom": [[-2.004, 4.025, -14.494], [-8.659, 10.746, -14.453], [-7.381, 5.328, -14.464], [-1.318, 1.369, -14.483], [-2.691, 6.68, -14.495], [-8.018, 8.036, -14.271], [-4.696, 4.651, -13.882], [0.69, 3.393, -13.87], [-6.012, 10.039, -13.836], [0.112, 0.523, -12.224], [-4.115, 7.522, -12.232], [-1.41, 5.621, -12.114], [-2.6, 2.434, -12.11], [-8.442, 9.586, -11.691], [-7.598, 6.487, -11.692], [-6.013, 10.037, -10.216], [-5.379, 6.112, -9.968], [1.382, 1.923, -9.963], [-1.312, 2.051, -9.801], [-2.686, 5.989, -9.803], [-6.009, 4.047, -8.588], [-5.912, 8.117, -8.605], [-10.128, 7.944, -8.602], [2.007, 3.993, -8.585], [-1.999, 4.02, -8.443], [-8.02, 8.03, -7.235], [-3.972, 8.119, -7.097], [-8.057, 11.956, -7.097], [-4.037, 3.948, -7.082], [0.034, 4.086, -7.08], [0.003, 1.997, -5.714], [-8.019, 6.087, -5.685], [-8.032, 9.973, -5.686], [0.001, 6.024, -5.62], [-4.013, 6.036, -5.715], [-6.02, 10.033, -4.257], [-2.007, 6.02, -4.257], [-6.02, 6.02, -4.257], [2.007, 2.007, -4.257], [-2.007, 2.007, -4.257], [-10.033, 8.027, -2.838], [-2.007, 8.027, -2.838], [-6.02, 8.027, -2.838], [2.007, 4.013, -2.838], [-2.007, 4.013, -2.838], [-4.013, 8.027, -1.419], [0.0, 4.013, -1.419], [-4.013, 4.013, -1.419], [-8.027, 8.027, -1.419], [4.013, 4.013, -1.419], [-8.027, 6.02, 0.0], [0.0, 6.02, 0.0], [-4.013, 6.02, 0.0], [-8.027, 10.033, 0.0], [0.0, 2.007, 0.0], [-2.007, 6.02, 1.419], [2.007, 2.007, 1.419], [-2.007, 2.007, 1.419], [-6.02, 6.02, 1.419], [-6.02, 10.033, 1.419], [-2.007, 8.027, 2.838], [2.007, 4.013, 2.838], [-2.007, 4.013, 2.838], [-6.02, 8.027, 2.838], [-10.033, 8.027, 2.838], [0.0, 4.013, 4.257], [-8.027, 8.027, 4.257], [4.013, 4.013, 4.257], [-4.013, 4.013, 4.257], [-4.013, 8.027, 4.257], [-0.07, 6.013, 5.685], [-8.015, 10.032, 5.623], [-0.017, 2.008, 5.712], [-3.964, 6.015, 5.687], [-8.016, 6.029, 5.717], [-9.965, 10.048, 7.066], [-6.085, 10.048, 7.099], [-5.945, 6.025, 7.104], [-2.099, 1.976, 7.102], [-2.018, 6.031, 7.226], [-10.058, 8.066, 8.507], [-6.011, 8.039, 8.528], [2.024, 3.979, 8.556], [-2.03, 3.923, 8.597], [-6.032, 4.088, 8.618], [-8.037, 7.404, 9.74], [0.008, 3.228, 9.81], [-0.003, 0.612, 9.949], [-4.08, 8.694, 10.302], [-4.032, 3.917, 10.438], [-2.24, 6.568, 12.064], [-5.533, 5.841, 12.119], [-6.858, 11.299, 12.255], [-0.075, 4.285, 12.236], [-8.007, 8.234, 12.219], [-1.363, 1.181, 12.451], [-4.65, 8.885, 13.786], [-3.318, 3.542, 13.954], [2.02, 2.202, 14.076], [0.025, 0.186, 14.744], [-6.663, 6.888, 14.503], [-1.297, 5.526, 14.59], [-7.324, 9.575, 14.651], [-5.99, 4.196, 14.608], [-0.652, 2.843, 14.707], [-9.307, 7.517, 15.57], [-3.991, 6.226, 15.468], [1.349, 4.871, 15.647], [-8.424, 10.639, 17.142], [-7.099, 5.347, 17.051], [-1.773, 4.0, 17.088], [0.475, 1.766, 17.156], [-6.203, 8.403, 17.06], [-0.899, 7.104, 17.076], [1.366, 4.862, 18.674], [-9.318, 7.548, 18.644], [-3.993, 6.211, 18.606], [2.052, 2.19, 19.509], [-4.647, 8.883, 19.481], [-3.332, 3.536, 19.466], [0.042, 0.184, 19.588], [-6.651, 6.872, 19.578], [-1.325, 5.543, 19.554], [-0.645, 2.868, 20.398], [-7.31, 9.546, 20.424], [-6.0, 4.195, 20.413], [2.485, 3.769, 21.946], [-8.234, 6.407, 21.983], [-2.902, 5.09, 21.924], [-10.427, 8.66, 21.954], [-5.082, 7.355, 21.984], [0.238, 5.979, 21.93], [-0.643, 2.858, 23.42], [-7.275, 9.573, 23.493], [-6.046, 4.173, 23.481]]}, "structure_relaxed_in_r2scan": {"lattice_angstrom": [[4.013, 4.013, 0.0], [-12.04, 8.027, 0.0], [3.371, 0.833, 38.841]], "species": ["Nb", "Nb", "Nb", "Nb", "Nb", "Nb", "Sn", "Sn", "Sn", "Sn", "Sn", "Sn", "Sn", "Sn", "Sn", "Ge", "Ge", "Ge", "Ge", "Ge", "Ge", "Ge", "Ge", "Ge", "Ge", "Ge", "Ge", "Ge", "Ge", "Ge", "Ge", "Ge", "Ge", "Ge", "Ge", "Ge", "Ge", "Ge", "Ge", "Ge", "Ge", "Ge", "Ge", "Ge", "Ge", "Ge", "Ge", "Ge", "Ge", "Ge", "Ge", "Ge", "Ge", "Ge", "Ge", "Ge", "Ge", "Ge", "Ge", "Ge", "Ge", "Ge", "Ge", "Ge", "Ge", "Ge", "Ge", "Ge", "Ge", "Ge", "Ge", "Ge", "Ge", "Ge", "Ge", "Ge", "Ge", "Ge", "Ge", "Ge", "Ge", "Ge", "Ge", "Ge", "Ge", "Ge", "Ge", "Ge", "Sn", "Sn", "Sn", "Sn", "Sn", "Sn", "Sn", "Sn", "Sn", "Sn", "Sn", "Nb", "Nb", "Nb", "Nb", "Nb", "Nb", "Sn", "Sn", "Sn", "Sn", "Sn", "Sn", "Sn", "Sn", "Sn", "Sn", "Sn", "Sn", "Nb", "Nb", "Nb", "Nb", "Nb", "Nb", "Sn", "Sn", "Sn", "Sn", "Sn", "Sn", "Sn", "Sn", "Sn", "Sn", "Sn", "Sn"], "cartesian_positions_angstrom": [[-1.996, 4.023, -14.43], [-8.653, 10.733, -14.421], [-7.371, 5.34, -14.445], [-1.314, 1.346, -14.454], [-2.677, 6.701, -14.471], [-8.006, 8.038, -14.236], [-4.68, 4.661, -13.781], [0.688, 3.387, -13.758], [-6.003, 10.043, -13.778], [0.181, 0.512, -12.203], [-4.208, 7.545, -12.238], [-1.408, 5.62, -12.08], [-2.604, 2.436, -12.074], [-8.378, 9.565, -11.594], [-7.623, 6.5, -11.609], [-5.998, 10.032, -10.147], [-5.34, 6.084, -9.908], [1.322, 1.932, -9.917], [-1.328, 2.061, -9.761], [-2.691, 5.974, -9.768], [-6.024, 4.028, -8.563], [-5.914, 8.101, -8.565], [-10.133, 7.949, -8.568], [2.004, 4.001, -8.572], [-2.011, 4.019, -8.398], [-8.025, 8.029, -7.219], [-3.983, 8.116, -7.068], [-8.057, 11.947, -7.076], [-4.054, 3.948, -7.062], [0.036, 4.078, -7.066], [-0.002, 1.99, -5.714], [-8.02, 6.086, -5.677], [-8.033, 9.969, -5.677], [0.0, 6.02, -5.61], [-4.012, 6.035, -5.71], [-6.02, 10.033, -4.257], [-2.007, 6.02, -4.257], [-6.02, 6.02, -4.257], [2.007, 2.007, -4.257], [-2.007, 2.007, -4.257], [-10.033, 8.027, -2.838], [-2.007, 8.027, -2.838], [-6.02, 8.027, -2.838], [2.007, 4.013, -2.838], [-2.007, 4.013, -2.838], [-4.013, 8.027, -1.419], [0.0, 4.013, -1.419], [-4.013, 4.013, -1.419], [-8.027, 8.027, -1.419], [4.013, 4.013, -1.419], [-8.027, 6.02, 0.0], [0.0, 6.02, 0.0], [-4.013, 6.02, 0.0], [-8.027, 10.033, 0.0], [0.0, 2.007, 0.0], [-2.007, 6.02, 1.419], [2.007, 2.007, 1.419], [-2.007, 2.007, 1.419], [-6.02, 6.02, 1.419], [-6.02, 10.033, 1.419], [-2.007, 8.027, 2.838], [2.007, 4.013, 2.838], [-2.007, 4.013, 2.838], [-6.02, 8.027, 2.838], [-10.033, 8.027, 2.838], [0.0, 4.013, 4.257], [-8.027, 8.027, 4.257], [4.013, 4.013, 4.257], [-4.013, 4.013, 4.257], [-4.013, 8.027, 4.257], [-0.067, 6.016, 5.678], [-8.028, 10.032, 5.615], [-0.015, 2.013, 5.713], [-3.987, 6.009, 5.675], [-8.035, 6.036, 5.706], [-9.975, 10.061, 7.07], [-6.099, 10.06, 7.085], [-5.975, 6.027, 7.079], [-2.098, 1.989, 7.088], [-2.031, 6.05, 7.19], [-10.067, 8.074, 8.5], [-6.024, 8.049, 8.485], [2.04, 4.006, 8.547], [-2.012, 3.958, 8.562], [-6.094, 4.094, 8.59], [-8.036, 7.445, 9.7], [0.023, 3.26, 9.783], [-0.013, 0.657, 9.948], [-4.144, 8.775, 10.241], [-4.084, 3.84, 10.314], [-2.135, 6.558, 12.098], [-5.383, 5.818, 12.122], [-6.793, 11.29, 12.271], [-0.049, 4.266, 12.238], [-7.976, 8.225, 12.181], [-1.344, 1.15, 12.438], [-4.611, 8.893, 13.417], [-3.298, 3.56, 13.923], [2.045, 2.165, 14.092], [0.038, 0.157, 14.755], [-6.635, 6.865, 14.438], [-1.258, 5.529, 14.621], [-7.297, 9.555, 14.592], [-5.965, 4.194, 14.605], [-0.631, 2.825, 14.685], [-9.276, 7.46, 15.49], [-3.981, 6.249, 15.433], [1.371, 4.856, 15.609], [-8.377, 10.592, 17.151], [-7.148, 5.358, 17.002], [-1.779, 3.98, 17.084], [0.487, 1.762, 17.168], [-6.154, 8.369, 17.007], [-0.856, 7.093, 17.072], [1.377, 4.833, 18.615], [-9.315, 7.546, 18.579], [-3.982, 6.189, 18.582], [2.064, 2.173, 19.518], [-4.637, 8.876, 19.476], [-3.325, 3.512, 19.474], [0.057, 0.165, 19.571], [-6.644, 6.866, 19.529], [-1.316, 5.525, 19.526], [-0.632, 2.85, 20.435], [-7.3, 9.526, 20.463], [-5.987, 4.195, 20.442], [2.49, 3.758, 21.94], [-8.211, 6.395, 21.979], [-2.871, 5.068, 21.919], [-10.429, 8.64, 21.952], [-5.09, 7.35, 21.974], [0.248, 5.954, 21.925], [-0.63, 2.848, 23.471], [-7.267, 9.554, 23.496], [-6.03, 4.174, 23.461]]}}, {"contact_face": "(001)", "contact_strains_percent": [-0.4, -4.2], "area_angstrom2": 80.5, "formula": "Ge83Nb17Sn35", "electron_barrier_eV": 0.71, "hole_barrier_eV": -0.05, "interface_energy_J_per_m2": 0.92, "rough_electron_barriers_at_the_semiconductors_upper_and_lower_faces_from_the_field_in_its_middle_eV": [0.65, 0.76], "k_mesh": [6, 2, 1], "largest_force_eV_per_angstrom": 0.119, "relaxation_settled": true, "thickest_mixed_layer_angstrom": 0.5, "contact_atoms": 52, "contact_atoms_over_3.6_angstrom_from_the_semiconductors": 32, "structure_from_the_learned_potential": {"lattice_angstrom": [[4.013, 4.013, 0.0], [-12.04, 8.027, 0.0], [-1.367, 1.464, 38.182]], "species": ["Sn", "Sn", "Sn", "Sn", "Sn", "Sn", "Sn", "Sn", "Sn", "Nb", "Nb", "Nb", "Nb", "Nb", "Ge", "Sn", "Sn", "Ge", "Ge", "Ge", "Ge", "Ge", "Ge", "Ge", "Ge", "Ge", "Ge", "Ge", "Ge", "Ge", "Ge", "Ge", "Ge", "Ge", "Ge", "Ge", "Ge", "Ge", "Ge", "Ge", "Ge", "Ge", "Ge", "Ge", "Ge", "Ge", "Ge", "Ge", "Ge", "Ge", "Ge", "Ge", "Ge", "Ge", "Ge", "Ge", "Ge", "Ge", "Ge", "Ge", "Ge", "Ge", "Ge", "Ge", "Ge", "Ge", "Ge", "Ge", "Ge", "Ge", "Ge", "Ge", "Ge", "Ge", "Ge", "Ge", "Ge", "Ge", "Ge", "Ge", "Ge", "Ge", "Ge", "Ge", "Ge", "Ge", "Ge", "Ge", "Ge", "Ge", "Ge", "Ge", "Ge", "Ge", "Ge", "Ge", "Ge", "Ge", "Ge", "Sn", "Sn", "Sn", "Sn", "Sn", "Sn", "Sn", "Sn", "Sn", "Nb", "Nb", "Nb", "Nb", "Nb", "Nb", "Sn", "Sn", "Sn", "Sn", "Sn", "Sn", "Sn", "Sn", "Sn", "Sn", "Sn", "Sn", "Nb", "Nb", "Nb", "Nb", "Nb", "Nb", "Sn", "Sn", "Sn"], "cartesian_positions_angstrom": [[-4.387, 8.373, -13.635], [-7.508, 7.487, -13.63], [-2.083, 6.277, -13.588], [-3.174, 2.907, -13.51], [-0.862, 0.824, -13.465], [-9.784, 9.66, -13.504], [-5.252, 5.325, -12.176], [-6.698, 10.58, -12.122], [0.11, 3.839, -11.925], [-5.904, 7.972, -11.249], [0.666, 1.122, -11.057], [-8.643, 8.473, -11.053], [-3.116, 7.389, -10.997], [-2.08, 1.98, -10.826], [-7.888, 5.939, -10.872], [-2.545, 4.713, -10.74], [2.671, 3.145, -10.443], [-0.62, 6.74, -10.512], [-6.776, 9.099, -9.024], [-5.08, 6.926, -9.009], [-10.186, 7.631, -8.777], [-5.914, 4.465, -8.63], [-1.929, 3.322, -8.389], [1.954, 4.718, -8.361], [-8.205, 8.105, -7.231], [0.011, 0.071, -7.147], [-3.978, 3.953, -7.134], [-3.855, 7.972, -7.124], [0.008, 4.012, -7.067], [0.053, 2.017, -5.653], [-8.032, 6.054, -5.76], [-8.092, 10.066, -5.713], [-0.05, 6.015, -5.656], [-3.947, 5.978, -5.68], [-6.02, 10.033, -4.257], [-2.007, 6.02, -4.257], [-6.02, 6.02, -4.257], [2.007, 2.007, -4.257], [-2.007, 2.007, -4.257], [-10.033, 8.027, -2.838], [-2.007, 8.027, -2.838], [-6.02, 8.027, -2.838], [2.007, 4.013, -2.838], [-2.007, 4.013, -2.838], [-4.013, 8.027, -1.419], [0.0, 4.013, -1.419], [-4.013, 4.013, -1.419], [-8.027, 8.027, -1.419], [4.013, 4.013, -1.419], [-8.027, 6.02, 0.0], [0.0, 6.02, 0.0], [-4.013, 6.02, 0.0], [-8.027, 10.033, 0.0], [0.0, 2.007, 0.0], [-2.007, 6.02, 1.419], [2.007, 2.007, 1.419], [-2.007, 2.007, 1.419], [-6.02, 6.02, 1.419], [-6.02, 10.033, 1.419], [-2.007, 8.027, 2.838], [2.007, 4.013, 2.838], [-2.007, 4.013, 2.838], [-6.02, 8.027, 2.838], [-10.033, 8.027, 2.838], [0.0, 4.013, 4.257], [-8.027, 8.027, 4.257], [4.013, 4.013, 4.257], [-4.013, 4.013, 4.257], [-4.013, 8.027, 4.257], [0.014, 6.014, 5.689], [-8.041, 10.024, 5.684], [0.011, 2.015, 5.684], [-4.02, 6.02, 5.668], [-8.051, 6.025, 5.691], [-6.026, 6.057, 7.088], [-2.015, 5.979, 7.084], [-6.055, 10.017, 7.128], [-1.982, 2.013, 7.12], [-10.036, 10.028, 7.128], [-2.018, 8.023, 8.423], [-10.109, 8.009, 8.55], [2.073, 4.021, 8.544], [-6.045, 8.023, 8.59], [-2.004, 4.007, 8.576], [-3.937, 8.044, 9.922], [-4.109, 3.975, 9.914], [0.082, 4.052, 9.94], [-8.132, 7.97, 9.966], [-8.033, 12.036, 10.101], [-4.014, 6.005, 11.284], [-8.066, 5.986, 11.449], [0.015, 6.021, 11.424], [0.074, 2.119, 11.45], [-8.137, 9.923, 11.459], [-5.989, 6.688, 12.642], [-2.044, 5.323, 12.657], [-1.944, 2.646, 12.796], [-6.14, 9.389, 12.828], [1.987, 2.046, 13.068], [2.468, 4.484, 14.552], [-10.5, 7.656, 14.517], [-5.566, 5.417, 14.954], [-2.386, 6.611, 14.97], [-0.509, 3.876, 15.119], [-7.474, 8.132, 15.05], [-4.606, 8.724, 16.671], [-3.374, 3.342, 16.722], [-10.015, 10.062, 16.675], [4.025, 4.047, 17.168], [-9.304, 7.41, 17.21], [1.312, 4.677, 17.282], [-3.988, 6.032, 17.302], [-6.64, 6.723, 17.352], [-1.342, 5.351, 17.408], [-0.682, 2.644, 18.274], [-7.306, 9.438, 18.199], [-1.994, 8.047, 18.312], [-8.199, 6.289, 19.735], [-2.868, 4.919, 19.817], [2.482, 3.6, 19.736], [-10.496, 8.484, 19.699], [-5.104, 7.161, 19.765], [0.211, 5.798, 19.826], [-7.342, 9.409, 21.266], [-1.967, 8.028, 21.334], [-0.671, 2.688, 21.365], [-4.655, 8.731, 22.107], [-3.319, 3.361, 22.212], [2.006, 2.025, 22.116], [-9.338, 7.395, 22.182], [-3.988, 6.044, 22.265], [1.337, 4.688, 22.3], [-8.005, 12.036, 23.033], [-6.659, 6.73, 22.978], [-1.341, 5.384, 23.181]]}, "structure_relaxed_in_r2scan": {"lattice_angstrom": [[4.013, 4.013, 0.0], [-12.04, 8.027, 0.0], [-1.367, 1.522, 38.098]], "species": ["Sn", "Sn", "Sn", "Sn", "Sn", "Sn", "Sn", "Sn", "Sn", "Nb", "Nb", "Nb", "Nb", "Nb", "Ge", "Sn", "Sn", "Ge", "Ge", "Ge", "Ge", "Ge", "Ge", "Ge", "Ge", "Ge", "Ge", "Ge", "Ge", "Ge", "Ge", "Ge", "Ge", "Ge", "Ge", "Ge", "Ge", "Ge", "Ge", "Ge", "Ge", "Ge", "Ge", "Ge", "Ge", "Ge", "Ge", "Ge", "Ge", "Ge", "Ge", "Ge", "Ge", "Ge", "Ge", "Ge", "Ge", "Ge", "Ge", "Ge", "Ge", "Ge", "Ge", "Ge", "Ge", "Ge", "Ge", "Ge", "Ge", "Ge", "Ge", "Ge", "Ge", "Ge", "Ge", "Ge", "Ge", "Ge", "Ge", "Ge", "Ge", "Ge", "Ge", "Ge", "Ge", "Ge", "Ge", "Ge", "Ge", "Ge", "Ge", "Ge", "Ge", "Ge", "Ge", "Ge", "Ge", "Ge", "Ge", "Sn", "Sn", "Sn", "Sn", "Sn", "Sn", "Sn", "Sn", "Sn", "Nb", "Nb", "Nb", "Nb", "Nb", "Nb", "Sn", "Sn", "Sn", "Sn", "Sn", "Sn", "Sn", "Sn", "Sn", "Sn", "Sn", "Sn", "Nb", "Nb", "Nb", "Nb", "Nb", "Nb", "Sn", "Sn", "Sn"], "cartesian_positions_angstrom": [[-4.427, 8.404, -13.606], [-7.482, 7.518, -13.6], [-2.095, 6.233, -13.563], [-3.181, 2.89, -13.526], [-0.833, 0.807, -13.435], [-9.791, 9.708, -13.456], [-5.319, 5.402, -12.106], [-6.7, 10.608, -12.107], [0.082, 3.813, -11.859], [-5.921, 8.004, -11.207], [0.665, 1.15, -11.045], [-8.654, 8.537, -11.012], [-3.128, 7.383, -11.007], [-2.119, 1.973, -10.848], [-7.956, 5.959, -10.826], [-2.616, 4.704, -10.611], [2.661, 3.194, -10.317], [-0.652, 6.755, -10.572], [-6.793, 9.108, -8.988], [-5.089, 6.927, -8.981], [-10.208, 7.613, -8.762], [-5.903, 4.491, -8.626], [-1.913, 3.215, -8.336], [1.924, 4.762, -8.24], [-8.214, 8.091, -7.225], [0.01, 0.064, -7.106], [-3.967, 3.948, -7.141], [-3.822, 7.971, -7.128], [-0.023, 4.001, -7.031], [0.051, 2.012, -5.629], [-8.035, 6.043, -5.758], [-8.092, 10.05, -5.704], [-0.054, 6.02, -5.647], [-3.944, 5.972, -5.686], [-6.02, 10.033, -4.257], [-2.007, 6.02, -4.257], [-6.02, 6.02, -4.257], [2.007, 2.007, -4.257], [-2.007, 2.007, -4.257], [-10.033, 8.027, -2.838], [-2.007, 8.027, -2.838], [-6.02, 8.027, -2.838], [2.007, 4.013, -2.838], [-2.007, 4.013, -2.838], [-4.013, 8.027, -1.419], [0.0, 4.013, -1.419], [-4.013, 4.013, -1.419], [-8.027, 8.027, -1.419], [4.013, 4.013, -1.419], [-8.027, 6.02, 0.0], [0.0, 6.02, 0.0], [-4.013, 6.02, 0.0], [-8.027, 10.033, 0.0], [0.0, 2.007, 0.0], [-2.007, 6.02, 1.419], [2.007, 2.007, 1.419], [-2.007, 2.007, 1.419], [-6.02, 6.02, 1.419], [-6.02, 10.033, 1.419], [-2.007, 8.027, 2.838], [2.007, 4.013, 2.838], [-2.007, 4.013, 2.838], [-6.02, 8.027, 2.838], [-10.033, 8.027, 2.838], [0.0, 4.013, 4.257], [-8.027, 8.027, 4.257], [4.013, 4.013, 4.257], [-4.013, 4.013, 4.257], [-4.013, 8.027, 4.257], [0.017, 6.015, 5.683], [-8.034, 10.02, 5.672], [0.008, 2.017, 5.669], [-4.009, 6.02, 5.661], [-8.039, 6.025, 5.683], [-6.012, 6.056, 7.076], [-2.008, 5.984, 7.08], [-6.044, 10.012, 7.105], [-1.977, 2.023, 7.106], [-10.035, 10.026, 7.095], [-2.001, 8.029, 8.411], [-10.102, 8.008, 8.501], [2.075, 4.018, 8.495], [-6.02, 8.019, 8.568], [-1.992, 4.015, 8.568], [-3.918, 8.049, 9.909], [-4.093, 3.988, 9.902], [0.104, 4.048, 9.901], [-8.119, 7.985, 9.891], [-8.033, 12.032, 10.03], [-3.983, 6.012, 11.273], [-8.025, 6.025, 11.393], [0.013, 6.018, 11.393], [0.06, 2.094, 11.364], [-8.116, 9.926, 11.368], [-5.972, 6.735, 12.598], [-2.019, 5.302, 12.633], [-1.942, 2.657, 12.713], [-6.098, 9.394, 12.708], [1.983, 1.941, 12.924], [2.434, 4.336, 14.337], [-10.54, 7.639, 14.4], [-5.592, 5.43, 14.887], [-2.39, 6.64, 14.895], [-0.568, 3.114, 15.403], [-7.51, 8.376, 15.064], [-4.594, 8.753, 16.504], [-3.472, 3.391, 16.521], [-9.891, 10.116, 16.584], [4.05, 4.181, 17.063], [-9.309, 7.441, 17.141], [1.338, 4.761, 17.134], [-3.983, 6.058, 17.202], [-6.652, 6.764, 17.301], [-1.326, 5.335, 17.381], [-0.632, 2.687, 18.366], [-7.299, 9.501, 18.16], [-2.002, 8.076, 18.2], [-8.172, 6.305, 19.677], [-2.872, 4.95, 19.76], [2.502, 3.672, 19.616], [-10.495, 8.542, 19.6], [-5.129, 7.19, 19.702], [0.216, 5.881, 19.749], [-7.334, 9.461, 21.17], [-1.98, 8.066, 21.302], [-0.657, 2.755, 21.347], [-4.676, 8.764, 22.027], [-3.311, 3.42, 22.128], [2.032, 2.102, 22.016], [-9.338, 7.449, 22.117], [-4.003, 6.089, 22.205], [1.348, 4.753, 22.25], [-7.986, 12.115, 23.002], [-6.678, 6.763, 23.006], [-1.345, 5.463, 23.166]]}}], "notes_on_the_results": {"notes": ["at hole barriers under 0.02 eV the Fermi level is inside r²SCAN's own valence band, whose holes may hold the barrier up", "the search could add or remove atoms at the chemical potentials given, as if from a reservoir, and the interface energy includes what that gained; had the two crystals been their only source, with pure elements left over, the same cells would give 0.95 J/m², or less if those elements reacted in turn"]}, "run_times": ["structure search with the learned potential PET-MAD, 3 runs (106 to 135 atoms): 309 to 953 s each on 16 vCPUs (AMD EPYC, Intel Xeon).", "r²SCAN relaxation in our DFT code, 3 runs (106 to 135 atoms): 183 to 925 s each on 16 vCPUs (AMD EPYC, Intel Xeon).", "r²SCAN single point in our DFT code (106 atoms): 848 s on 16 vCPUs (Intel Xeon).", "r²SCAN single point in our DFT code, 2 runs (135 atoms): 204 to 288 s each on 16 vCPUs (AMD EPYC, Intel Xeon)."]}